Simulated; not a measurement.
{"formula": "Fe2(SO4)3", "space_group": "P2_1/c", "property": "orbital make-up of the electronic states", "method": {"name": "r²SCAN+U (U = 2.5 eV on Fe), with Löwdin's projections of the states", "program": "our DFT code", "known_error": "In our tests on eleven compounds of Cr to Ni, VASP's U, which acts on other orbitals than our DFT code's, gave the d states 1 to 9 points more of the valence edge, in one made the lowest empty state another band's, and moved the d states' centre up by up to 0.4 eV and the anion's p down by up to 0.6 in the five where those were compared, while another choice of orbitals often changes a share by 10 to 60% of itself."}, "notes": ["Our DFT code projects the states on free atoms' orbitals, made orthogonal by Löwdin's method, and our own script averages over energy, so counts and shares are approximate.", "A shell's centre is the mean energy of the middle 80% of its filled states, over all its element's atoms, and its marks are the means around their 10% and 90% points. Its count includes its share of the bonds, so a formally empty shell has one too.", "What a shell has below the lowest energy that is counted, as in the 2s bands of N, O and F, is left out, so its count can be short.", "Energies are from the valence-band top, and states are counted down to −12 eV. A shell may have gaps between its marks, so its centre is a mean and needn't be a level. Weight in a distant band can pull a mark far out, and the centre too.", "The U lowers the filled states of the shell that it acts on and raises the empty ones, so these figures depend on its size.", "The shares of the highest filled and the lowest empty state are means over any states that are degenerate with them. Those within 0.3 eV can differ, since a flatter band nearby can outweigh that state.", "The rest of the states lies in shells that aren't named, such as most elements' outer s, or in no orbital, as between the atoms. Most metals' empty p shells aren't projected on, so their neighbours' counts and shares take in part of that weight.", "The remaining notes are on the crystal's structure and ground state.", "In our tests on oxides, the gap in r²SCAN with a U missed measured ones by 0.5 eV on average, and was about as often too wide as too narrow.", "r²SCAN+U can choose the wrong magnetic order, or give one to a crystal that really has none."], "caution": "The crystal's structure or ground state is in some doubt; see the notes after the results.", "values": {"filled_shells": {"Fe 3d": {"electrons_per_atom": 5.6, "centre_eV": -5.89, "lower_mark_eV": -8.2, "upper_mark_eV": -2.1}, "S 3p": {"electrons_per_atom": 1.2, "centre_eV": -6.24, "lower_mark_eV": -7.8, "upper_mark_eV": -3.0}, "O 2p": {"electrons_per_atom": 4.9, "centre_eV": -2.99, "lower_mark_eV": -7.6, "upper_mark_eV": -0.4}}, "shares_within_0.3_eV_of_the_valence_band_top_percent": {"O 2p": 96, "Fe 3d": 3, "the rest": 1}, "shares_within_0.3_eV_of_the_conduction_band_bottom_percent": {"Fe 3d": 89, "O 2p": 9, "S 3p": 1, "the rest": 1}, "shares_of_the_highest_filled_state_percent": {"O 2p": 96, "Fe 3d": 3, "the rest": 1}, "shares_of_the_lowest_empty_state_percent": {"Fe 3d": 92, "O 2p": 6, "S 3p": 1, "the rest": 1}}, "structure": {"cell": {"a": 8.328, "b": 8.586, "c": 14.247, "beta": 124.97}, "sites": [["Fe", "4e", 0.1323, 0.0338, 0.3835], ["Fe", "4e", 0.3683, 0.0344, 0.1152], ["S", "4e", 0.0364, 0.6159, 0.6453], ["S", "4e", 0.2552, 0.1197, 0.6511], ["S", "4e", 0.4567, 0.7477, 0.9946], ["O", "4e", 0.0343, 0.7269, 0.1859], ["O", "4e", 0.1077, 0.5029, 0.7388], ["O", "4e", 0.1177, 0.0814, 0.6811], ["O", "4e", 0.1633, 0.0898, 0.529], ["O", "4e", 0.1651, 0.0735, 0.9496], ["O", "4e", 0.1685, 0.6121, 0.6074], ["O", "4e", 0.2666, 0.6724, 0.9485], ["O", "4e", 0.3023, 0.213, 0.1758], ["O", "4e", 0.3843, 0.1343, 0.4382], ["O", "4e", 0.4336, 0.0235, 0.7194], ["O", "4e", 0.4594, 0.6902, 0.3989], ["O", "4e", 0.4853, 0.627, 0.5734]], "relaxed_in": "r²SCAN+U (U = 2.5 eV on Fe)", "starting_structure": "a measured one from the Crystallography Open Database"}, "ground_state": {"method": "r²SCAN+U", "program": "our DFT code", "energy_above_hull_meV_per_atom": 0, "magnetic_order": "ferrimagnetic"}, "notes_on_the_results": {"notes": ["The remaining notes are on the crystal's structure and ground state.", "Its volume ends 6% larger than in the measured structure from which it began, which is beyond the usual error.", "Its opposed Fe moments are equal, as in an antiferromagnet, and it counts as ferrimagnetic only because no symmetry relates their sites."]}, "run_times": {"this_property": ["Our DFT code, r²SCAN+U single point with density of states (68 atoms, 3×3×3 k-mesh, 245-point k-mesh for the density of states, spin-polarised): 7.8 min on 16 vCPUs (AMD EPYC)."]}}